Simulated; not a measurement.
{"material": "IrTe₂ on Si(110)", "family": "metallic compounds on silicon and germanium", "design": {"semiconductor": "Si", "face": "(110)", "contact": "IrTe2"}, "name": "IrTe₂ on Si(110)", "semiconductor": "Si", "semiconductor_face": "(110)", "contact": "IrTe2", "contact_structure": "relaxed from COD 9009106", "contact_space_group": "P-3m1", "spin": "none, so any magnetic order is left out", "terminating_element": null, "segregated_element": null, "method": "Periodic cells of alternating semiconductor and contact, each with two interfaces and its own orientation of the contact, which takes the strain. The learned potential PET-MAD chose each cell's endings and arrangement. Our DFT code then relaxed all but the semiconductor's middle in r²SCAN (PAW, 480 eV). A barrier joins r²SCAN's Fermi level to the bulk's HSE06 band edges through the electrostatic potential in that middle, with spin–orbit coupling in the valence edge. It and the interface energy are means of the cell's two interfaces. The interface energy is against the bulk semiconductor and the strained contact, whose strain energy is the learned potential's, at the chemical potentials given, which are in the middle of any range that is left free, and against the pure element for any added atoms. That with no reservoir has each cell at the potentials that favour it least, of those that the two crystals allow. A relaxation has settled once its forces are under 0.12 eV/Å and the next step promises under 0.03 eV, or once they are under 0.35 eV/Å and two steps have gained under 0.03 eV.", "check_against_measurements": {"summary": "This method failed its comparison with measurements on such contacts. Against published barriers of 12 compound contacts on Si and Ge, half of them sputtered nitrides and most with one reading, it was 0.30 eV off (root mean square). The difference between two contacts was 0.36 eV off, which is worse than the 0.26 eV of predicting none, and had the right sign in only 7 of 18 pairs that differ by 0.2 eV or more. Three of the nitrides, including the worst miss, had an amorphous layer at the interface, which the calculation lacks, but it fails without them too. SiGe and interface energies are unchecked. So these values are this method's, and aren't known to be a real contact's.", "properties": {}}, "notes": ["with one cell, the barrier is that of the arrangement found, and another search could give a different one", "every interface is clean and at 0 K; the search lets the outer 3 to 4 Å of each crystal mix, which for a reactive metal can take up most or all of the contact, as that may be only 11 Å thick", "the search is short and can miss the lowest arrangement, and the barriers have no image lowering or band bending", "the k-mesh is shifted to leave out the zone's centre, so states at a band's very edge aren't sampled; a negative barrier means that the Fermi level lies in the band, and its size is rough", "VASP supplied the band edges' small steps from the k-mesh to the true extrema, and the spin–orbit shift"], "caution": "Some of these results are doubtful; see the notes after them.", "electron_barrier_eV": 0.8, "hole_barrier_eV": 0.32, "hse06_band_gap_eV": 1.12, "interface_energy_J_per_m2": 0.21, "interface_energy_with_no_reservoir_J_per_m2": 0.3, "values_are": "means over the cells", "cells_without_a_result": 0, "barrier_standard_error_eV": 0.24, "barrier_standard_error_is": "from the difference between a cell's two interfaces", "chemical_potentials_against_the_elements_eV": {"Si": 0.0, "Ir": -0.46, "Te": -0.23}, "cells": [{"contact_face": "(10-10)", "contact_strains_percent": [-1.9, -2.8], "area_angstrom2": 41.8, "formula": "Ir8Si50Te14", "electron_barrier_eV": 0.8, "hole_barrier_eV": 0.32, "interface_energy_J_per_m2": 0.21, "rough_electron_barriers_at_the_semiconductors_upper_and_lower_faces_from_the_field_in_its_middle_eV": [1.04, 0.56], "k_mesh": [4, 4, 1], "largest_force_eV_per_angstrom": 0.089, "relaxation_settled": true, "thickest_mixed_layer_angstrom": 0.0, "contact_atoms": 22, "contact_atoms_over_3.6_angstrom_from_the_semiconductors": 14, "structure_from_the_learned_potential": {"lattice_angstrom": [[3.846, 5.44, 0.0], [-3.846, 5.44, 0.0], [-1.968, 0.193, 36.583]], "species": ["Te", "Te", "Ir", "Ir", "Te", "Te", "Si", "Si", "Si", "Si", "Si", "Si", "Si", "Si", "Si", "Si", "Si", "Si", "Si", "Si", "Si", "Si", "Si", "Si", "Si", "Si", "Si", "Si", "Si", "Si", "Si", "Si", "Si", "Si", "Si", "Si", "Si", "Si", "Si", "Si", "Si", "Si", "Si", "Si", "Si", "Si", "Si", "Si", "Si", "Si", "Si", "Si", "Si", "Si", "Si", "Si", "Ir", "Ir", "Te", "Te", "Te", "Te", "Ir", "Ir", "Te", "Te", "Te", "Te", "Ir", "Ir", "Te", "Te"], "cartesian_positions_angstrom": [[-1.903, 3.788, -15.187], [1.944, 3.788, -15.187], [0.019, 10.595, -13.96], [0.019, 5.155, -13.96], [-1.904, 6.743, -13.346], [1.942, 6.743, -13.346], [0.013, 4.152, -11.775], [0.013, 9.591, -11.775], [-1.911, 2.838, -11.321], [1.935, 2.838, -11.321], [0.01, 5.426, -9.716], [0.01, -0.014, -9.716], [1.934, 6.782, -9.544], [-1.912, 6.782, -9.544], [0.007, 9.528, -7.741], [0.007, 4.088, -7.741], [-1.917, 2.726, -7.658], [1.929, 2.726, -7.658], [-1.919, 6.796, -5.755], [1.928, 6.796, -5.755], [-3.843, 5.435, -5.789], [0.004, 5.435, -5.789], [0.0, 9.519, -3.846], [0.0, 4.08, -3.846], [1.923, 2.72, -3.846], [-1.923, 2.72, -3.846], [-1.923, 6.8, -1.923], [1.923, 6.8, -1.923], [-3.846, 5.44, -1.923], [0.0, 5.44, -1.923], [0.0, 9.519, 0.0], [0.0, 4.08, 0.0], [-1.923, 8.159, 0.0], [-1.923, 2.72, 0.0], [-1.923, 6.8, 1.923], [1.923, 6.8, 1.923], [-3.846, 5.44, 1.923], [0.0, 5.44, 1.923], [0.0, 9.519, 3.846], [0.0, 4.08, 3.846], [-1.923, 8.159, 3.846], [-1.923, 2.72, 3.846], [-1.926, 6.793, 5.762], [1.92, 6.793, 5.762], [-3.85, 5.427, 5.79], [-0.004, 5.428, 5.79], [-1.93, 2.712, 7.683], [1.916, 2.712, 7.683], [-0.006, 4.083, 7.737], [-0.006, 9.522, 7.738], [1.916, 6.757, 9.57], [-1.93, 6.757, 9.57], [-0.006, 10.794, 9.759], [-0.006, 5.354, 9.759], [-1.93, 2.914, 11.346], [1.917, 2.914, 11.346], [-0.005, 9.64, 11.852], [-0.005, 4.2, 11.852], [-1.929, 5.898, 12.868], [1.917, 5.898, 12.868], [-0.014, 3.381, 14.428], [-0.014, 8.821, 14.428], [1.91, 4.938, 15.401], [-1.937, 4.938, 15.401], [-0.014, 0.925, 16.521], [-0.014, 6.365, 16.521], [-1.943, 3.732, 17.774], [1.903, 3.732, 17.774], [-0.021, 5.141, 18.923], [-0.021, 10.581, 18.923], [1.901, 6.548, 20.062], [-1.945, 6.548, 20.062]]}, "structure_relaxed_in_r2scan": {"lattice_angstrom": [[3.846, 5.44, 0.0], [-3.846, 5.44, 0.0], [-1.939, 0.375, 36.473]], "species": ["Te", "Te", "Ir", "Ir", "Te", "Te", "Si", "Si", "Si", "Si", "Si", "Si", "Si", "Si", "Si", "Si", "Si", "Si", "Si", "Si", "Si", "Si", "Si", "Si", "Si", "Si", "Si", "Si", "Si", "Si", "Si", "Si", "Si", "Si", "Si", "Si", "Si", "Si", "Si", "Si", "Si", "Si", "Si", "Si", "Si", "Si", "Si", "Si", "Si", "Si", "Si", "Si", "Si", "Si", "Si", "Si", "Ir", "Ir", "Te", "Te", "Te", "Te", "Ir", "Ir", "Te", "Te", "Te", "Te", "Ir", "Ir", "Te", "Te"], "cartesian_positions_angstrom": [[-1.919, 3.721, -15.058], [1.928, 3.721, -15.058], [0.004, 10.578, -13.94], [0.004, 5.139, -13.94], [-1.919, 6.727, -13.312], [1.927, 6.727, -13.312], [0.003, 4.164, -11.725], [0.003, 9.604, -11.725], [-1.92, 2.869, -11.299], [1.926, 2.869, -11.298], [0.003, 5.426, -9.693], [0.003, -0.014, -9.693], [1.926, 6.776, -9.541], [-1.921, 6.776, -9.541], [0.002, 9.525, -7.735], [0.002, 4.085, -7.735], [-1.922, 2.723, -7.658], [1.925, 2.723, -7.658], [-1.922, 6.796, -5.755], [1.924, 6.796, -5.755], [-3.846, 5.431, -5.787], [0.001, 5.431, -5.787], [0.0, 9.519, -3.846], [0.0, 4.08, -3.846], [1.923, 2.72, -3.846], [-1.923, 2.72, -3.846], [-1.923, 6.8, -1.923], [1.923, 6.8, -1.923], [-3.846, 5.44, -1.923], [0.0, 5.44, -1.923], [0.0, 9.519, 0.0], [0.0, 4.08, 0.0], [-1.923, 8.159, 0.0], [-1.923, 2.72, 0.0], [-1.923, 6.8, 1.923], [1.923, 6.8, 1.923], [-3.846, 5.44, 1.923], [0.0, 5.44, 1.923], [0.0, 9.519, 3.846], [0.0, 4.08, 3.846], [-1.923, 8.159, 3.846], [-1.923, 2.72, 3.846], [-1.925, 6.804, 5.761], [1.922, 6.804, 5.761], [-3.848, 5.442, 5.782], [-0.002, 5.442, 5.782], [-1.925, 2.749, 7.665], [1.921, 2.749, 7.665], [-0.002, 4.107, 7.723], [-0.002, 9.547, 7.723], [1.92, 6.768, 9.537], [-1.926, 6.768, 9.537], [-0.003, 10.825, 9.742], [-0.003, 5.386, 9.742], [-1.928, 3.006, 11.226], [1.918, 3.006, 11.226], [-0.005, 9.628, 11.806], [-0.005, 4.188, 11.806], [-1.928, 5.906, 12.938], [1.918, 5.906, 12.938], [-0.008, 3.248, 14.32], [-0.008, 8.688, 14.32], [1.916, 4.762, 15.333], [-1.931, 4.762, 15.333], [-0.008, 0.721, 16.467], [-0.008, 6.161, 16.467], [-1.933, 3.56, 17.764], [1.913, 3.56, 17.764], [-0.01, 4.997, 18.856], [-0.01, 10.436, 18.856], [1.913, 6.506, 19.88], [-1.933, 6.506, 19.88]]}}], "notes_on_the_results": {"notes": ["at hole barriers under 0.25 eV the Fermi level is inside r²SCAN's own valence band, whose holes may hold the barrier up", "the search could add or remove atoms at the chemical potentials given, as if from a reservoir, and the interface energy includes what that gained; had the two crystals been their only source, with pure elements left over, the same cells would give 0.30 J/m², or less if those elements reacted in turn"]}, "run_times": ["structure search with the learned potential PET-MAD, 2 runs (72 to 121 atoms): 569 to 573 s each on 16 vCPUs (AMD EPYC).", "r²SCAN relaxation in our DFT code (72 atoms): 68 s on 16 vCPUs (Intel Xeon).", "r²SCAN single point in our DFT code (72 atoms): 146 s on 16 vCPUs (Intel Xeon)."]}